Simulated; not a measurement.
{"formula": "Cs2U2ZrSe6", "space_group": "C2/m", "property": "band gap", "method": {"name": "HSE06, without phonons or spin–orbit coupling", "program": "dft", "known_error": "We have no test on such magnets, and in our tests on four magnetic dioxides of actinides HSE06 missed the measured gap by 0.3 eV on average."}, "notes": ["The least direct gap is taken within one spin.", "HSE06 with spin–orbit coupling isn't set up here for magnets.", "Spin–orbit coupling, which is left out, splits a partly filled f shell, and may change this gap markedly.", "Coordinates of k are in the reciprocal axes of the conventional cell.", "The remaining notes are on the crystal's structure and ground state.", "A partly filled 5f shell has several states in r²SCAN, and a calculation can end in one that is up to 0.1 eV per atom above the lowest, with another gap and another ranking of the magnetic orders.", "The ground state's moments on uranium are the spins alone, without the orbital moments that spin–orbit coupling brings. The real moments on uranium, and their order, may be quite different, or they may vanish.", "r²SCAN puts the filled 5f levels of uranium too high and the empty ones too low, which can close a gap, and then makes its magnetic order unreliable.", "r²SCAN+rVV10 can give a metal moments that are too large, or that the real one lacks, and can choose the wrong order."], "caution": "The crystal's structure or ground state is in some doubt; see the notes after the results.", "structure": {"cell": {"a": 7.157, "b": 12.299, "c": 8.858, "beta": 106.03}, "sites": [["Cs", "4g", 0, 0.1703, 0], ["U", "4h", 0, 0.3331, 0.5], ["Zr", "2c", 0, 0, 0.5], ["Se", "4i", 0.2507, 0, 0.315], ["Se", "8j", 0.2224, 0.1565, 0.6862]], "relaxed_in": "r²SCAN+rVV10", "starting_structure": "a calculated one from the Alexandria database"}, "values": {"band_gap_eV": 0.37, "gap_type": "indirect", "valence_top_at": "Γ", "conduction_bottom_at": "zone-boundary point k = (0, 1, 0)", "least_direct_gap_eV": 0.51, "least_direct_gap_at": "zone-boundary point k = (0, 1, 0)", "band_gap_with_spin_orbit_eV": null}, "ground_state": {"method": "r²SCAN+rVV10", "program": "dft", "energy_above_hull_meV_per_atom": 18, "band_gap_eV": 0.0, "band_gap_with_spin_orbit_eV": 0.0, "magnetic_order": "ferromagnetic", "kind_of_order_is_decided_in_this_method": false}, "notes_on_the_results": {"notes": ["Both edges belong to the majority spin.", "The remaining notes are on the crystal's structure and ground state.", "The magnetic order is undecided, since an order that lay near or below parallel spins in rougher runs has no final run on this structure.", "The ground state's bands, in r²SCAN+rVV10, touch or overlap only slightly, and that functional can close a real gap.", "Spin–orbit coupling takes the ground state's density of states at the Fermi level from 0.10 to 0.14 per eV per atom."]}, "run_times": {"this_property": ["HSE06 single point with band energies, 3 runs (11 atoms, 48 k-points, spin-polarised): from 23 min to 1.7 h (both of those: bands at 6 k-points) on 32 vCPUs (Intel Xeon), summing to 3.2 h.", "PBEsol+U single point, 2 runs (11 atoms, 8 k-points, spin-polarised): 33 s to 5.4 min each on 4 vCPUs (Intel Xeon).", "PBEsol+U search for the lowest filling of the orbitals (11 atoms, 8 k-points, spin-polarised, light settings): 4.5 min on 4 vCPUs (Intel Xeon).", "Together these used 104 vCPU-hours."]}}